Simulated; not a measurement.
{"formula": "Sr3Pt7Ag2", "space_group": "R-3m", "property": "orbital make-up of the electronic states", "method": {"name": "r²SCAN, with Löwdin's projections of the states", "program": "our DFT code", "known_error": "In our tests on 61 crystals, our DFT code and VASP agreed within 0.05 eV on a centre and 1 point on a share nine times in ten, but another choice of orbitals often changes a share by 10 to 60% of itself, and typically moves a centre by 0.1 eV, or by 0.3 for an early metal's d and 0.7 for a metal's p."}, "notes": ["Our DFT code projects the states on free atoms' orbitals, made orthogonal by Löwdin's method, and our own script averages over energy, so counts and shares are approximate.", "A shell's centre is the mean energy of the middle 80% of its filled states, over all its element's atoms, and its marks are the means around their 10% and 90% points. Its count includes its share of the bonds, so a formally empty shell has one too.", "Energies are from the Fermi level, and states are counted down to −12 eV. A shell may have gaps between its marks, so its centre is a mean and needn't be a level. Weight in a distant band can pull a mark far out, and the centre too.", "Densities of states are of both spins, and are converged to about 5%, except beside narrow peaks and in dips. Those at the Fermi level are averaged over about 0.1 eV, so beside a steep edge they take in its tail.", "The rest of the states lies in shells that aren't named, such as most elements' outer s, or in no orbital, as between the atoms. Most metals' empty p shells aren't projected on, so their neighbours' counts and shares take in part of that weight.", "The empty d shell of Sr is projected on for the shares, and not for the counts.", "The d shell of Sr is wide enough to take in part of the neighbours' states, so its weight at the Fermi level can be too high.", "These states are calculated without spin–orbit coupling, which would split Pt 5d."], "values": {"filled_shells": {"Pt 5d": {"electrons_per_atom": 9.2, "centre_eV": -3.0, "lower_mark_eV": -5.1, "upper_mark_eV": -1.2}, "Ag 4d": {"electrons_per_atom": 9.8, "centre_eV": -4.92, "lower_mark_eV": -5.9, "upper_mark_eV": -2.9}}, "states_at_the_fermi_level_per_eV_per_atom": 0.5, "mean_states_per_eV_per_atom_in_ranges_from_the_fermi_level": {"−1.5 to 0 eV": 0.68, "−0.3 to 0 eV": 0.54, "0 to 0.3 eV": 0.47, "0 to 1.5 eV": 0.39}, "shares_at_the_fermi_level_percent": {"Pt 5d": 68, "Sr 4d": 9, "Ag 4d": 2, "the rest": 21}, "states_at_the_fermi_level_per_eV_per_atom_of_its_element": {"Sr 4d": 0.18, "Pt 5d": 0.58, "Ag 4d": 0.071}}, "structure": {"cell": {"a": 5.51, "c": 27.013}, "sites": [["Sr", "3a", 0, 0, 0], ["Sr", "6c", 0, 0, 0.1408], ["Pt", "3b", 0, 0, 0.5], ["Pt", "18h", 0.1655, 0.8345, 0.2487], ["Ag", "6c", 0, 0, 0.3332]], "relaxed_in": "r²SCAN", "starting_structure": "a calculated one from the Alexandria database"}, "ground_state": {"method": "r²SCAN", "program": "our DFT code", "energy_above_hull_meV_per_atom": 13, "magnetic_order": "none"}, "notes_on_the_results": {"notes": ["Within 1.5 eV of the Fermi level the density of states, per eV and atom and averaged over about 0.1 eV, is highest (1.43) at the lower end of that range. Within 1.5 eV of the Fermi level it is lowest (0.28) at −0.60 eV."]}, "run_times": {"this_property": ["Our DFT code, r²SCAN single point with density of states, 2 runs (12 atoms, 8×8×8 k-mesh, 14×14×14 k-mesh for the density of states): 44 to 46 s each on 16 vCPUs (AMD EPYC).", "Of these, the runs added for the analysis of the shells (methods run: r²SCAN) used 12 vCPU-minutes.", "Of these, the runs added for the analysis of the Fermi level (methods run: r²SCAN) used 12 vCPU-minutes.", "A calculation may also rest on runs that weren't added for it."]}}